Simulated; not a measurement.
{"step": "cyclo[CH(O)CHCHCH2CHCH]* + O* → cyclo[CH(O)CHCHCHCHCH]* + OH*", "face": "Rh(100)", "about": "Part of a network of reactions for the thermal atomic layer deposition of Rh on itself. The slab was cut from the crystal at rev-vdW-DF2's lattice (a = 3.811 Å), and is 7.6 Å thick, with its lowest 60% of atoms held. In rev-vdW-DF2 its surface energy is 14% above that of the lowest face that was tried, (111). In rev-vdW-DF2's tests of this slab with Cl, CO and an adatom, a finer k-mesh than the energies' moved an energy of adsorption by up to 0.01 eV (0.6%), a wider cell (where the site was the same) by 0.007 eV (0.4%), and more held layers by 0.02 eV (1.1%), where the percentages are of those energies' mean size.", "method": "Plane-wave PAW DFT in our DFT code. rev-vdW-DF2 made the structures and vibrations, from starts that learned potentials proposed, and r²SCAN+rVV10, optB88-vdW and RPBE are single points on those structures. optB88-vdW is close kin to rev-vdW-DF2, so their agreement shows little, and RPBE has no dispersion, so it binds large fragments too weakly. A star marks what is adsorbed. Each fragment is alone in its cell on a clean face, where a film that grows is crowded and rough. Energies are electronic, with no zero-point energy unless they say so. The slab is Rh80, with its lowest 48 atoms held, in a cell of 1.16 nm² by 25 Å, with a dipole correction. Its k-mesh is 2×2 shifted for structures and 3×3 for energies, which are extrapolated from a Gaussian smearing of 0.2 eV. Each energy had a search for lower electronic states. rev-vdW-DF2's also tested for a magnet, and the other methods have spin only where it found one. Wavenumbers are with the slab held still, so by the reduced mass the stretch of a bond to one of its atoms is too low, by up to about half where that atom is much the lighter. Reactants and products are each at their lowest found, and apart, from runs that aren't among those timed here. Atoms count as bonded within 1.22 times the sum of their covalent radii plus 0.1 Å, and hollows of different stacking aren't told apart.", "search": "The learned potential PET-MAD began 18 scans and 40 guesses with the bonds half made, and refined the lowest, which it also tried at 24 other places. Another learned potential climbed from 32 copies of the lowest tops. DFT tried 1 of the lowest paths, and a lower one may exist. Moves between sites and conformers are taken to be faster than the step. One calculator jumped between all these structures, which is the likely cause of any warning on its trajectory's energy.", "known_errors": ["Against 15 barriers of small molecules on Ru, Rh, Ir and NiAl, derived from measurements (three are those of functionals that match molecular beams, one of them RPBE), the mean absolute error was 0.41 eV (46% of the mean size) in rev-vdW-DF2, 0.50 (55%) in r²SCAN+rVV10, 0.35 (39%) in optB88-vdW and 0.16 (18%) in RPBE. On average rev-vdW-DF2 put the 7 from the gas 0.56 eV (77%) too low, the 5 splittings on the surface 0.29 eV (31%) too low and the 3 recombinations 0.28 eV (22%) too high. In rev-vdW-DF2, 29 differences between them of over 0.2 eV (0.87 on average) were 58% off, and 86% had the right sign. So rev-vdW-DF2 missed our pass mark (0.2 eV and 25%, with differences under 50% off and 85% right in sign). RPBE met it. Trends between faces are barely tested. No measured case had a halogen, a precursor or a large ligand, or was on Mo or a silicide.", "A random 162 steps were searched again on PET-MAD alone, about three times as hard and from another seed. In rev-vdW-DF2 its top was over 0.1 eV lower (about 14% of a typical barrier) in 24, and that much higher in 11. Only 10 of the lower ones were converged saddles that lead to the products, and those were at most 0.5 eV lower.", "As a test of the program alone, VASP made r²SCAN+rVV10 single points on the same structures for 1099 steps of smaller fragments without spin. Its barriers differed from our DFT code's by a mean 0.004 eV (0.6% of their mean size), and by at most 0.03."], "outcome": "The top is a saddle that was converged on DFT's forces, with a negative curvature along its mode. DFT relaxations from its two sides gave the structures before and after it. Those could stop at 0.05 eV/Å, so either may be a shelf and no true minimum.", "top_above_the_reactants_eV": {"rev-vdW-DF2": 1.0, "r²SCAN+rVV10": 1.1, "optB88-vdW": 1.0, "RPBE": 0.98, "range": "0.12 eV, 12% of their mean size (0.10 eV without RPBE)"}, "reaction_energy_eV": {"rev-vdW-DF2": -0.45, "r²SCAN+rVV10": -0.48, "optB88-vdW": -0.4, "RPBE": -0.39, "range": "0.09 eV, 21% of their mean size (0.08 eV without RPBE)", "signs": "agree"}, "rates": {"about": "By transition-state theory, at kT/h over the highest in free energy of the top and the two sides, with no tunnelling, diffusion or count of equivalent paths. Where two fragments meet, a constant is per site, and is to be multiplied by both coverages. The adsorbate's atoms vibrate harmonically on a rigid slab, with imaginary modes and those under 50 cm⁻¹ raised to that, which understates the entropy of what is loosely bound.", "°C": [200, 300, 400], "forward": {"rev-vdW-DF2_zero_point_change_to_the_top_eV": -0.12, "rev-vdW-DF2_prefactor_over_the_top_at_300_°C_per_s": "4.2e+12", "log10_rate_constant_per_s": {"rev-vdW-DF2": [3.3, 5.0, 6.1], "r²SCAN+rVV10": [2.2, 4.1, 5.4], "optB88-vdW": [3.3, 5.0, 6.1], "RPBE": [3.5, 5.1, 6.2], "range": [1.3, 1.0, 0.8], "range_without_RPBE": [1.1, 0.9, 0.7]}}, "backward": {"rev-vdW-DF2_zero_point_change_to_the_top_eV": -0.1, "rev-vdW-DF2_prefactor_over_the_top_at_300_°C_per_s": "1.6e+12", "log10_rate_constant_per_s": {"rev-vdW-DF2": [-2.2, 0.3, 2.1], "r²SCAN+rVV10": [-3.6, -0.8, 1.1], "optB88-vdW": [-1.6, 0.8, 2.5], "RPBE": [-1.4, 1.0, 2.7], "range": [2.2, 1.8, 1.6], "range_without_RPBE": [2.0, 1.6, 1.4]}}}, "in_rev-vdW-DF2": {"apart": {"cyclo[CH(O)CHCHCH2CHCH]*": "O to 2 Rh; C to 1 Rh (×4)", "O*": "O to 4 Rh", "OH*": "O to 2 Rh", "cyclo[CH(O)CHCHCHCHCH]*": "O to 2 Rh; C to 1 Rh (×2); C to 2 Rh (×3)"}, "along_the_path": {"before": {"eV_against_the_top_on_the_structures_mesh": -1.0, "parting_C8–H10_Å": 1.1, "forming_H10–O15_Å": 2.26, "bonded": "O to 2 Rh; C to 1 Rh (×4); O to 4 Rh"}, "top": {"eV_against_the_top_on_the_structures_mesh": 0.0, "parting_C8–H10_Å": 1.33, "forming_H10–O15_Å": 1.21, "bonded": "O to 2 Rh (×2); C to 1 Rh (×4)"}, "after": {"eV_against_the_top_on_the_structures_mesh": -1.68, "parting_C8–H10_Å": 4.43, "forming_H10–O15_Å": 0.99, "bonded": "O to 2 Rh (×2); C to 1 Rh (×2); C to 2 Rh (×3)"}}, "at_the_top": {"bonds_to_the_slab_Å": {"O1–Rh(s)": [2.08, 2.08], "C4–Rh(s)": [2.17], "C6–Rh(s)": [2.32], "C11–Rh(s)": [2.32], "C13–Rh(s)": [2.17], "O15–Rh(s)": [1.99, 1.99]}, "own_bonds_Å": {"O1–C2": 1.44, "C2–C4": 1.51, "C4–C6": 1.42, "C6–C8": 1.46, "C8–H10": 1.33, "C8–C11": 1.46, "C2–C13": 1.51, "C11–C13": 1.42, "H10–O15": 1.21}, "bader_charge_e": -1.1, "bader_charges_e": {"O1": -0.92, "C2": 0.48, "C4": -0.1, "C6": -0.07, "C8": -0.12, "C11": -0.07, "C13": -0.1, "O15": -0.85}, "work_function_eV": {"clean": 5.37, "with_it": 4.54}, "d_band_centre_of_the_bonded_atoms_when_clean_eV": -1.69, "largest_move_of_a_slab_atom_Å": 0.23, "wavenumbers_cm-1": "1196i 92 112 189 191 255 311 352 364 390 392 444 467 506 545 634 685 763 798 811 875 908 915 932 954 960 997 1041 1112 1129 1169 1235 1268 1270 1296 1356 1358 1373 1453 2822 2966 3004 3005 3060 3061", "structure_Å": "O1 0.00 0.00 1.56; C2 0.00 1.16 2.40; H3 0.00 0.78 3.45; C4 1.26 1.97 2.18; H5 2.19 1.42 2.37; C6 1.24 3.35 2.50; H7 2.18 3.83 2.79; C8 0.00 4.02 2.86; H9 0.00 4.57 3.82; H10 0.00 5.16 2.18; C11 -1.24 3.35 2.50; H12 -2.18 3.83 2.79; C13 -1.26 1.97 2.18; H14 -2.19 1.42 2.37; O15 0.00 6.05 1.37; Rh(s) -1.41 0.18 0.04; Rh(s) 1.41 0.18 0.04; Rh(s) 1.39 2.91 0.23; Rh(s) -1.39 2.91 0.23; Rh(s) -1.42 5.62 0.04; Rh(s) 1.42 5.62 0.04"}}, "notes_on_the_results": {"doubts": ["The minimum just after the top lies 0.24 eV below the products apart, so the way back from there is that much higher."]}, "run_times": ["a search for a fragment's poses with the learned potential PET-MAD (94 atoms): 977 s on 16 vCPUs (Intel Xeon).", "a search for a step's saddles with the learned potential PET-MAD (95 atoms): 2,146 s on 16 vCPUs (AMD EPYC).", "rev-vdW-DF2 search for a saddle and its ends in our DFT code, with the learned potential PET-MAD choosing the steps (95 atoms): 1,364 s on 16 vCPUs (Intel Xeon).", "rev-vdW-DF2 relaxation of a slab in our DFT code (80 atoms): 67 s on 16 vCPUs (Intel Xeon).", "rev-vdW-DF2 single point on a slab in our DFT code, with a search for lower electronic states, 3 runs (80 to 95 atoms): 36 to 509 s each on 16 vCPUs (AMD EPYC).", "r²SCAN+rVV10 single point on a slab in our DFT code, with a search for lower electronic states, 2 runs (80 to 95 atoms): 157 to 272 s each on 16 vCPUs (AMD EPYC).", "optB88-vdW single point on a slab in our DFT code, with a search for lower electronic states, 2 runs (80 to 95 atoms): 77 to 129 s each on 16 vCPUs (AMD EPYC, Intel Xeon).", "RPBE single point on a slab in our DFT code, with a search for lower electronic states, 2 runs (80 to 95 atoms): 72 to 153 s each on 16 vCPUs (AMD EPYC, Intel Xeon).", "searches for saddles and their ends with a learned potential, and not DFT (95 atoms): 16 s on one shared H100.", "rev-vdW-DF2 force constants of an adsorbate by finite differences in our DFT code, 3 runs (95 atoms): 554 to 2,536 s each on 16 vCPUs (AMD EPYC, Intel Xeon)."]}